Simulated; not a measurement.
{"formula": "Tl2Cu3CrF12", "space_group": "C2/m", "property": "band gap", "method": {"name": "HSE06, without phonons or spin–orbit coupling", "program": "dft", "known_error": "In our tests HSE06 and r²SCAN disagreed on which magnets are half-metals, as on Co₂MnSi and Co₂FeSi, and we have no test of one spin's gap against measurement."}, "notes": ["HSE06 exaggerates a metal's splitting of the spins, and can make a half-metal of one that really has no such gap, or no moments.", "The calculation keeps the crystal's symmetry, so it could miss a gap that needs orbitals or charges to order, or atoms to pair.", "The remaining notes are on the crystal's structure and ground state.", "r²SCAN+U can choose the wrong magnetic order, or give one to a crystal that really has none.", "With a U, an order of the d orbitals can distort a crystal far more than it really does."], "caution": "The crystal's structure or ground state is in some doubt; see the notes after the results.", "values": {"band_gap_eV": 0.0, "gap_of_one_spin_eV": 4.88, "sizes_of_the_largest_moments_within_atomic_spheres_μB": {"Cr": 2.39, "Cu": 1.08, "F": 0.14}}, "structure": {"cell": {"a": 12.034, "b": 7.253, "c": 7.37, "beta": 125.11}, "sites": [["Tl", "4i", 0.3767, 0, 0.6614], ["Cu", "2a", 0, 0, 0], ["Cu", "4e", 0.25, 0.25, 0], ["Cr", "2c", 0, 0, 0.5], ["F", "4i", 0.0944, 0, 0.3657], ["F", "4i", 0.3252, 0, 0.0559], ["F", "8j", 0.1176, 0.1942, 0.688], ["F", "8j", 0.128, 0.1901, 0.0749]], "relaxed_in": "r²SCAN+U (U = 1 eV on Cr)", "starting_structure": "a calculated one from the Alexandria database"}, "ground_state": {"method": "r²SCAN+U", "program": "dft", "energy_above_hull_meV_per_atom": 32, "band_gap_eV": 0.0, "band_gap_with_spin_orbit_eV": 0.0, "magnetic_order": "ferrimagnetic", "kind_of_order_is_decided_in_this_method": false}, "notes_on_the_results": {"notes": ["The bands touch, cross or nearly do, so any gap is under 0.05 eV.", "The band edges aren't followed once the gap has closed, so how far the bands overlap or have crossed is unknown.", "It is a half-metal in HSE06: the minority spin has a gap of 4.88 eV, with the Fermi level about 1.3 eV above the gap's lower edge.", "In r²SCAN+U it is a half-metal too.", "The remaining notes are on the crystal's structure and ground state.", "The crystal's relaxation began in space group R-3m with 18 atoms in the primitive cell, and didn't keep that symmetry.", "The magnetic order is undecided, since the lowest states are too close to rank with confidence.", "The crystal comes out as a metal with its U, which suits insulators: a U favours moments, and an order of charges or orbitals that would open a gap can be missed."]}, "run_times": {"this_property": ["HSE06 single point with band energies, 2 runs (18 atoms, 60 k-points, bands at 7 k-points, spin-polarised): 2.3 to 3.4 min each on 16 vCPUs (Intel Xeon).", "PBEsol+U single point, 2 runs (18 atoms, 2×2×2 k-mesh, spin-polarised): 13 to 17 s each on 4 vCPUs (Intel Xeon).", "PBEsol+U search for the lowest filling of the orbitals (18 atoms, 2×2×2 k-mesh, spin-polarised, light settings): 2.3 min on 4 vCPUs (Intel Xeon).", "Together these used 1.7 vCPU-hours."]}}